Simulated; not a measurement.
{"formula": "BaIn6", "space_group": "P4/nbm", "property": "orbital make-up of the electronic states", "method": {"name": "r²SCAN, with Löwdin's projections of the states", "program": "our DFT code", "known_error": "In our tests on 61 crystals, our DFT code and VASP agreed within 0.05 eV on a centre and 1 point on a share nine times in ten, but another choice of orbitals often changes a share by 10 to 60% of itself, and typically moves a centre by 0.1 eV, or by 0.3 for an early metal's d and 0.7 for a metal's p."}, "notes": ["Our DFT code projects the states on free atoms' orbitals, made orthogonal by Löwdin's method, and our own script averages over energy, so counts and shares are approximate.", "A shell's centre is the mean energy of the middle 80% of its filled states, over all its element's atoms, and its marks are the means around their 10% and 90% points. Its count includes its share of the bonds, so a formally empty shell has one too.", "Energies are from the Fermi level, and states are counted down to −17 eV. A shell may have gaps between its marks, so its centre is a mean and needn't be a level. Weight in a distant band can pull a mark far out, and the centre too.", "Densities of states are of both spins, and are converged to about 5%, except beside narrow peaks and in dips. Those at the Fermi level are averaged over about 0.1 eV, so beside a steep edge they take in its tail.", "The rest of the states lies in shells that aren't named, such as most elements' outer s, or in no orbital, as between the atoms. Most metals' empty p shells aren't projected on, so their neighbours' counts and shares take in part of that weight.", "The empty d shell of Ba is projected on for the shares, and not for the counts.", "The d shell of Ba is wide enough to take in part of the neighbours' states, so its weight at the Fermi level can be too high.", "These states are calculated without spin–orbit coupling, which would split Ba 5p and In 5p."], "values": {"filled_shells": {"Ba 5p": {"electrons_per_atom": 5.9, "centre_eV": -14.0, "lower_mark_eV": -14.2, "upper_mark_eV": -13.6}, "In 5s": {"electrons_per_atom": 1.2, "centre_eV": -5.33, "lower_mark_eV": -8.1, "upper_mark_eV": -1.9}, "In 5p": {"electrons_per_atom": 2.1, "centre_eV": -2.76, "lower_mark_eV": -7.2, "upper_mark_eV": -0.6}}, "states_at_the_fermi_level_per_eV_per_atom": 0.27, "mean_states_per_eV_per_atom_in_ranges_from_the_fermi_level": {"−1.5 to 0 eV": 0.53, "−0.3 to 0 eV": 0.27, "0 to 0.3 eV": 0.35, "0 to 1.5 eV": 0.4}, "shares_at_the_fermi_level_percent": {"In 5p": 61, "Ba 5d": 21, "In 5s": 15, "the rest": 3}, "states_at_the_fermi_level_per_eV_per_atom_of_its_element": {"Ba 5d": 0.39, "In 5s": 0.047, "In 5p": 0.19}}, "structure": {"origin_choice": 2, "cell": {"a": 6.86, "c": 8.886}, "sites": [["Ba", "2c", 0.75, 0.25, 0], ["In", "4g", 0.25, 0.25, 0.1642], ["In", "8m", 0.0528, 0.9472, 0.3501]], "relaxed_in": "r²SCAN", "starting_structure": "a calculated one from the Alexandria database"}, "ground_state": {"method": "r²SCAN", "program": "our DFT code", "energy_above_hull_meV_per_atom": 36, "magnetic_order": "none"}, "notes_on_the_results": {"notes": ["Within 1.5 eV of the Fermi level the density of states, per eV and atom and averaged over about 0.1 eV, is highest (0.76) at −1.30 eV. It stays above half of that from −2.28 to −0.33 eV, which reaches beyond those 1.5 eV. Within 1.5 eV of the Fermi level it is lowest (0.22) at −0.05 eV."]}, "run_times": {"this_property": ["Our DFT code, r²SCAN single point with density of states, 2 runs (14 atoms, 100 k-points, 800-point k-mesh for the density of states): 32 to 39 s each on 16 vCPUs (AMD EPYC).", "Of these, the runs added for the analysis of the shells (methods run: r²SCAN) used 10 vCPU-minutes.", "Of these, the runs added for the analysis of the Fermi level (methods run: r²SCAN) used 8.5 vCPU-minutes.", "A calculation may also rest on runs that weren't added for it."]}}